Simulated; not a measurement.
{"formula": "Cu5Al2", "space_group": "Cccm", "property": "relaxed structure and formation energy", "method": {"name": "r²SCAN", "program": "dft", "known_error": "On alloys and other crystals with few anions or none in our tests, it missed measured formation enthalpies by 0.05 eV per atom and volumes by 1.5% on average. Its competing phases and elements may have used any of our builds. Put on one zero, their energies agreed within 0.13 meV per atom in nine of ten, but about one magnetic run in fifty ended in another state."}, "notes": ["The hull is built from a list of measured and predicted phases of these elements, in the same method. Most of those were relaxed by a learned potential and then loosely by DFT, which in a few left the potential's cell as it was.", "In our tests the cohesive energies of 22 transition metals missed by 0.4 eV per atom on average, and a compound carries its elements' errors in proportion.", "The states at the Fermi level are averaged over about 0.1 eV.", "A label such as Cu1 counts that element's sites, in the structure's order.", "The formation energy is relative to fcc Cu and fcc Al."], "values": {"formation_energy_eV_per_atom": -0.148, "energy_above_hull_meV_per_atom": 71, "cohesive_energy_eV_per_atom": 3.96, "band_gap_eV": 0.0, "states_at_fermi_level_per_eV_per_atom": 0.3, "unenhanced_sommerfeld_coefficient_mJ_per_K2_per_mol_of_atoms": 0.7, "density_g_per_cm3": 6.99, "volume_Å3_per_atom": 12.61, "magnetic_order": "none", "dimensions_of_bonding": 3, "is_polar": false, "nearest_neighbours_Å": {"Cu–Cu": 2.47, "Cu–Al": 2.51}, "neighbours": {"Cu1": "8 Cu (4 at 2.55, 2 at 2.56 and 2 at 2.60 Å) and 4 Al at 2.55 Å [cuboctahedron]", "Cu2": "7 Cu at 2.47 to 2.60 Å and 4 Al (2 at 2.55 and 2 at 2.68 Å)", "Cu3": "7 Cu (6 at 2.47 to 2.55 and 1 at 2.88 Å) and 4 Al (1 at 2.51, 1 at 2.52 and 2 at 2.61 Å)", "Al": "10 Cu at 2.51 to 2.68 Å"}, "shortest_distances_of_other_pairs_Å": {"Al–Al": 3.3}, "lowest_mixture_of_other_formulas": [{"formula": "Cu9Al4", "space_group": "P-43m", "share_of_atoms": 0.619, "formation_energy_eV_per_atom": -0.23, "structure_is_from": "the Materials Project"}, {"formula": "Cu3Al", "space_group": "Pmmn", "share_of_atoms": 0.381, "formation_energy_eV_per_atom": -0.199, "structure_is_from": "the Materials Project"}], "energy_above_that_mixture_meV_per_atom": 71}, "structure": {"cell": {"a": 6.103, "b": 11.123, "c": 5.202}, "sites": [["Cu", "4a", 0, 0, 0.25], ["Cu", "8h", 0, 0.2298, 0.25], ["Cu", "8l", 0.2179, 0.3783, 0], ["Al", "8l", 0.1933, 0.6036, 0]], "relaxed_in": "r²SCAN", "before_relaxation": {"source": "a calculated one from the Alexandria database", "space_group": "C2/c", "cell": {"a": 11.215, "b": 6.282, "c": 5.182, "beta": 91.99}, "sites": [["Cu", "4e", 0, 0.0003, 0.25], ["Cu", "8f", 0.1211, 0.2855, 0.9949], ["Cu", "8f", 0.2283, 0.0006, 0.7467], ["Al", "8f", 0.1044, 0.3075, 0.4938]]}}, "notes_on_the_results": {"notes": ["DFT reaches this structure both by itself and after a learned potential has taken the relaxation's first steps. No distortion of lower symmetry was looked for, except any that an order of spins or orbitals brings, so the crystal may be unstable against one.", "The crystal's relaxation began in space group C2/c with 14 atoms in the primitive cell, and ended within 0.03 Å of the higher symmetry of space group Cccm.", "No other structure of this formula was found to lie lower.", "No lower state came from starting with parallel spins."]}, "run_times": {"relaxation_and_ground_state": ["The learned potential PET-MAD, first guess at the structure, which DFT may not use (14 atoms): 11 s on 4 vCPUs (Intel Xeon).", "r²SCAN single point, 5 runs (14 atoms): from 8 s (200 k-points, light settings) to 43 s (200 k-points, spin-polarised, light settings) on 4 vCPUs, summing to 1.8 min.", "r²SCAN single point (14 atoms, 504 k-points): 18 s on 16 vCPUs (Intel Xeon).", "r²SCAN relaxation, 4 runs (14 atoms): from 7 s (90 k-points, 8 steps) to 39 s (216 k-points, 7 steps) on 16 vCPUs, summing to 80 s.", "r²SCAN single point with band energies (14 atoms, 256 k-points, bands at 211 k-points): 25 s on 16 vCPUs (Intel Xeon).", "Together these used 41 vCPU-minutes."]}}